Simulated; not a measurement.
{"formula": "Sc4Pd2Ag", "space_group": "R-3m", "property": "relaxed structure and formation energy", "method": {"name": "r²SCAN", "program": "dft", "known_error": "On alloys and other crystals with few anions or none in our tests, it missed measured formation enthalpies by 0.05 eV per atom and volumes by 1.5% on average. Its competing phases and elements may have used any of our builds. Put on one zero, their energies agreed within 0.13 meV per atom in nine of ten, but about one magnetic run in fifty ended in another state."}, "notes": ["A learned potential took the relaxation's first steps, and DFT finished it. No distortion of lower symmetry was looked for, except any that an order of spins or orbitals brings, so the crystal may be unstable against one.", "The hull is built from a list of measured and predicted phases of these elements, in the same method. Most of those were relaxed by a learned potential and then loosely by DFT, which in a few left the potential's cell as it was.", "In our tests the cohesive energies of 22 transition metals missed by 0.4 eV per atom on average, and a compound carries its elements' errors in proportion.", "The states at the Fermi level are averaged over about 0.1 eV.", "A label such as Sc1 counts that element's sites, in the structure's order.", "The formation energy is relative to hcp Sc (ferromagnetic in r²SCAN, unlike the real metal; the moments lower that metal by about 40 meV per Sc atom), fcc Pd (ferromagnetic in r²SCAN, unlike the real metal; the moments lower that metal by about 10 meV per Pd atom) and fcc Ag.", "Our list of phases has no other structure of this formula, so none was compared."], "structure": {"cell": {"a": 4.68, "c": 22.389}, "sites": [["Sc", "6c", 0, 0, 0.1298], ["Sc", "6c", 0, 0, 0.3816], ["Pd", "6c", 0, 0, 0.2532], ["Ag", "3a", 0, 0, 0]], "relaxed_in": "r²SCAN", "before_relaxation": {"source": "a calculated one from the Alexandria database", "space_group": "R-3m", "cell": {"a": 4.703, "c": 22.514}, "sites": [["Sc", "6c", 0, 0, 0.1299], ["Sc", "6c", 0, 0, 0.3815], ["Pd", "6c", 0, 0, 0.2525], ["Ag", "3a", 0, 0, 0]]}}, "values": {"formation_energy_eV_per_atom": -0.535, "energy_above_hull_meV_per_atom": 84, "cohesive_energy_eV_per_atom": 4.42, "band_gap_eV": 0.0, "states_at_fermi_level_per_eV_per_atom": 0.74, "unenhanced_sommerfeld_coefficient_mJ_per_K2_per_mol_of_atoms": 1.74, "density_g_per_cm3": 5.87, "volume_Å3_per_atom": 20.22, "magnetic_order": "none", "dimensions_of_bonding": 3, "is_polar": false, "nearest_neighbours_Å": {"Sc–Pd": 2.76, "Sc–Ag": 2.91}, "neighbours": {"Sc1": "4 Pd (1 at 2.76 and 3 at 2.92 Å), 1 Ag at 2.91 Å and 6 Sc (3 at 3.17 and 3 at 3.26 Å)", "Sc2": "4 Pd (3 at 2.79 and 1 at 2.88 Å), 3 Ag at 2.91 Å and 6 Sc (3 at 3.26 and 3 at 3.46 Å)", "Pd": "8 Sc at 2.76 to 2.92 Å and 3 Ag at 3.24 Å", "Ag": "8 Sc at 2.91 Å and 6 Pd at 3.24 Å"}, "lowest_mixture_of_other_formulas": [{"formula": "Sc2Pd", "space_group": "Fd-3m", "share_of_atoms": 0.429, "formation_energy_eV_per_atom": -0.662, "structure_is_from": "the Materials Project"}, {"formula": "Sc3Pd2Ag", "space_group": "P4/mmm", "share_of_atoms": 0.429, "formation_energy_eV_per_atom": -0.695, "structure_is_by_analogy": true}, {"formula": "ScAg", "space_group": "Pm-3m", "share_of_atoms": 0.143, "formation_energy_eV_per_atom": -0.266, "structure_is_from": "the Materials Project"}], "energy_above_that_mixture_meV_per_atom": 84}, "notes_on_the_results": {"notes": ["No lower state came from starting with parallel or opposed spins."]}, "run_times": {"relaxation_and_ground_state": ["The learned potential PET-MAD, first guess at the structure, which DFT may not use (7 atoms): 12 s on 4 vCPUs (AMD EPYC).", "r²SCAN single point, 11 runs: from 7 s (7 atoms, 64 k-points, spin-polarised) to 50 s (14 atoms, 128 k-points, spin-polarised, light settings) on 4 vCPUs, summing to 3.9 min.", "r²SCAN relaxation (7 atoms, 256 k-points, 5 steps): 20 s on 4 vCPUs (Intel Xeon).", "r²SCAN single point with band energies (7 atoms, 338 k-points, bands at 154 k-points): 29 s on 4 vCPUs (Intel Xeon).", "Together these used 20 vCPU-minutes."]}}